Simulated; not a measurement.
{"formula": "UB2", "space_group": "P6/mmm", "property": "plasma frequency and Fermi velocity", "method": {"name": "r²SCAN", "program": "The DFT code and BoltzTraP2 26.3.1", "known_error": "In our tests on 28 metals, its plasma frequencies missed the measured ones by 13% in the median and were mostly too high, most of all in the magnets Fe and FeSn, at 1.7 and 2.6 times the measured."}, "notes": ["BoltzTraP2 interpolated the bands from 432 irreducible k-points. The sums over the Fermi surface are at 300 K, without spin–orbit coupling. The plasma frequency is Drude's, unscreened. All electrons are taken to have one mean free path λ, which isn't calculated. Correlations that make electrons heavier are left out.", "In reality an actinide's 5f bands are much changed by spin–orbit coupling and by correlation, which are left out, so these figures are only a rough guide wherever those bands reach the Fermi level.", "These are the figures of the magnetic order that is given, and can change much with that order.", "The remaining notes are on the crystal's structure and ground state.", "A partly filled 5f shell has several states in r²SCAN, and a calculation can end in one that is up to 0.1 eV per atom above the lowest, with another gap and another ranking of the magnetic orders. In our tests, r²SCAN's volumes for metals with moments on uranium ran from 4% too small to 7% too large.", "DFT can miss strong correlation in the 5f bands of uranium, so the real states at the Fermi level may be quite different.", "r²SCAN can give a metal moments that are too large, or that the real one lacks, and can choose the wrong order."], "caution": "The crystal's structure or ground state is in some doubt; see the notes after the results.", "structure": {"cell": {"a": 3.086, "c": 4.054}, "sites": [["U", "1a", 0, 0, 0], ["B", "2d", "1/3", "2/3", 0.5]], "relaxed_in": "r²SCAN", "starting_structure": "a measured one from the Crystallography Open Database"}, "values": {"plasma_frequency_eV": 4.76, "rms_fermi_velocity_1e5_m_per_s": 3.9, "resistivity_times_mean_free_path_1e-16_ohm_m2": 9.39, "lowest_plasma_frequency_eV": 4.44, "highest_plasma_frequency_eV": 4.91, "resistivity_times_mean_free_path_along_best_axis_1e-16_ohm_m2": 9.06, "resistivity_times_mean_free_path_along_worst_axis_1e-16_ohm_m2": 10.1, "spin_polarisation_of_current_percent": -27}, "ground_state": {"method": "r²SCAN", "program": "dft", "energy_above_hull_meV_per_atom": 0, "magnetic_order": "ferromagnetic", "kind_of_order_is_decided_in_this_method": false}, "notes_on_the_results": {"notes": ["The plasma frequency is 4.91 eV in the ab plane and 4.44 along c, with a root mean square of 4.76.", "The resistivity times λ is 9.06 × 10⁻¹⁶ Ω m² in the ab plane and 10.1 along c, with a harmonic mean of 9.39.", "The mean plasma frequency is 2.88 eV for the majority spin and 3.79 eV for the minority spin, which add in squares. In these sums the two spins have 0.38 and 0.25 states per eV and atom, with root-mean-square velocities of 3.04 and 4.93 × 10⁵ m/s. With one relaxation time, the current's spin polarisation is 27%, in favour of the minority spin.", "The remaining notes are on the crystal's structure and ground state.", "The ground state's moments on uranium are the spins alone, without the orbital moments that spin–orbit coupling brings. The real moments on uranium, and their order, may be quite different, and in many such metals they vanish.", "The magnetic order is undecided, since the lowest states are too close to rank with confidence.", "Spin–orbit coupling takes the ground state's density of states at the Fermi level from 0.66 to 0.96 per eV per atom. So large a change may come from a sharp peak, and is then unreliable."]}, "run_times": {"this_property": ["r²SCAN single point with band energies, 3 runs (3 atoms, 7,744 k-points, spin-polarised): from 35 s (bands at 189 k-points) to 41 s (bands at 432 k-points) on 4 vCPUs (AMD EPYC), summing to 1.9 min.", "BoltzTraP2, band interpolation and Boltzmann transport, 2 runs (3 atoms, 8 bands): 16 s (189 irreducible k-points) and 17 s (432 irreducible k-points) on 4 vCPUs (AMD EPYC).", "Together these used 9.9 vCPU-minutes."]}}